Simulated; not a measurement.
{"formula": "PtO2", "space_group": "Cmce", "property": "orbital make-up of the electronic states", "method": {"name": "r²SCAN+rVV10, with Löwdin's projections of the states", "program": "our DFT code", "known_error": "In our tests on 61 crystals, our DFT code and VASP agreed within 0.05 eV on a centre and 1 point on a share nine times in ten, but another choice of orbitals often changes a share by 10 to 60% of itself, and typically moves a centre by 0.1 eV, or by 0.3 for an early metal's d and 0.7 for a metal's p."}, "notes": ["Our DFT code projects the states on free atoms' orbitals, made orthogonal by Löwdin's method, and our own script averages over energy, so counts and shares are approximate.", "A shell's centre is the mean energy of the middle 80% of its filled states, over all its element's atoms, and its marks are the means around their 10% and 90% points. Its count includes its share of the bonds, so a formally empty shell has one too.", "What a shell has below the lowest energy that is counted, as in the 2s bands of N, O and F, is left out, so its count can be short.", "Energies are from the valence-band top, and states are counted down to −12 eV. A shell may have gaps between its marks, so its centre is a mean and needn't be a level. Weight in a distant band can pull a mark far out, and the centre too.", "The shares of the highest filled and the lowest empty state are means over any states that are degenerate with them. Those within 0.3 eV can differ, since a flatter band nearby can outweigh that state.", "The rest of the states lies in shells that aren't named, such as most elements' outer s, or in no orbital, as between the atoms. Most metals' empty p shells aren't projected on, so their neighbours' counts and shares take in part of that weight.", "These states are calculated without spin–orbit coupling, which would split Pt 5d.", "The remaining notes are on the crystal's structure and ground state.", "In our tests on compounds of Rh, Ir, Pd, Pt or Au with oxygen or a halogen, the gap in r²SCAN+rVV10 was typically 30 to 50% narrower than HSE06's, which may itself be too wide."], "caution": "The crystal's structure or ground state is in some doubt; see the notes after the results.", "values": {"filled_shells": {"Pt 5d": {"electrons_per_atom": 7.6, "centre_eV": -3.7, "lower_mark_eV": -7.3, "upper_mark_eV": -0.9}, "O 2p": {"electrons_per_atom": 4.8, "centre_eV": -4.25, "lower_mark_eV": -7.3, "upper_mark_eV": -1.0}}, "shares_within_0.3_eV_of_the_valence_band_top_percent": {"Pt 5d": 47, "O 2p": 46, "the rest": 7}, "shares_within_0.3_eV_of_the_conduction_band_bottom_percent": {"Pt 5d": 54, "O 2p": 35, "the rest": 11}, "shares_of_the_highest_filled_state_percent": {"Pt 5d": 49, "O 2p": 42, "the rest": 8}, "shares_of_the_lowest_empty_state_percent": {"Pt 5d": 56, "O 2p": 32, "the rest": 12}}, "structure": {"cell": {"a": 3.129, "b": 5.376, "c": 8.458}, "sites": [["Pt", "4a", 0, 0, 0], ["O", "8f", 0, 0.1656, 0.3895]], "relaxed_in": "r²SCAN+rVV10", "starting_structure": "a calculated one from the Alexandria database"}, "ground_state": {"method": "r²SCAN+rVV10", "program": "our DFT code", "energy_above_hull_meV_per_atom": 83, "magnetic_order": "none"}, "notes_on_the_results": {"notes": ["The remaining notes are on the crystal's structure and ground state.", "The crystal's relaxation moved far from the starting structure.", "The crystal's relaxation began in space group C2/c with 6 atoms in the primitive cell, and ended within 0.03 Å of the higher symmetry of space group Cmce.", "The crystal lies 83 meV per atom above another structure of this formula, a measured one (COD 1530633) in space group Pnnm."]}, "run_times": {"this_property": ["Our DFT code, r²SCAN+rVV10 single point with density of states (6 atoms, 243 k-points, 2,800-point k-mesh for the density of states): 7 s on 16 vCPUs (AMD EPYC)."]}}